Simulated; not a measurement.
{"formula": "Mg17IrAl11", "space_group": "Cm", "property": "Mössbauer parameters", "of": {"nucleus": "193Ir"}, "method": {"name": "r²SCAN", "program": "dft", "known_error": "These runs use's own PAW data, which differ from the ground state's."}, "notes": ["Spin–orbit coupling is left out, which can move the gradients at and beside Ir. In our tests it moved some heavy elements' by next to nothing, and Bi's in Bi₂Se₃ by over half."], "structure": {"cell": {"a": 10.406, "b": 14.75, "c": 8.883, "beta": 125.08}, "sites": [["Mg", "2a", 0, 0, 0], ["Mg", "2a", 0.0018, 0, 0.3662], ["Mg", "2a", 0.3216, 0, 0.0711], ["Mg", "2a", 0.355, 0, 0.707], ["Mg", "2a", 0.6197, 0, 0.6462], ["Mg", "4b", 0.0203, 0.3018, 0.6769], ["Mg", "4b", 0.0513, 0.3622, 0.3645], ["Mg", "4b", 0.2054, 0.2005, 0.0474], ["Mg", "4b", 0.3333, 0.3334, 0.3703], ["Mg", "4b", 0.3438, 0.3452, 0.7491], ["Mg", "4b", 0.4453, 0.158, 0.9615], ["Ir", "2a", 0.8289, 0, 0.5479], ["Al", "2a", 0.6473, 0, 0.2033], ["Al", "4b", 0.0008, 0.182, 0.1754], ["Al", "4b", 0.0869, 0.0905, 0.7229], ["Al", "4b", 0.1888, 0.1826, 0.5507], ["Al", "4b", 0.2283, 0.4083, 0.9969], ["Al", "4b", 0.2787, 0.0897, 0.3584]], "relaxed_in": "r²SCAN", "starting_structure": "a calculated one from the Alexandria database"}, "values": {"sites": {"Ir": {"isomer_shift_mm_per_s": 0.23, "quadrupole_splitting_mm_per_s": -0.57, "Vzz_1e21_V_per_m2": -3.67, "asymmetry": 0.05, "Vzz_axis": "at 39° to its shortest bond (to Al)"}}}, "ground_state": {"method": "r²SCAN", "program": "dft", "energy_above_hull_meV_per_atom": 24, "magnetic_order": "none"}, "notes_on_the_results": {"notes": ["The parameters are for atoms at rest. Velocities are for the γ ray of 73 keV. The splitting has the sign of eQVzz, for the ground level's tabulated quadrupole moment Q of +751 mb (Stone, IAEA, INDC(NDS)-0833, 2021).", "At Ir, a coarser mesh of k-points changes the quadrupole splitting by 0.03 mm/s.", "By Löwdin's projections in the DFT code, Ir's d orbitals hold 8.53 electrons, and dxy + dx²−y² − (dxz + dyz)/2 − dz² is +0.09, with z along the axis of Vzz. These counts move charge from anions to cations, so they compare only between sites with like neighbours, and to about 0.03 electron. A positive imbalance makes Vzz more positive, but uneven p orbitals, which aren't counted, often outweigh it.", "The isomer shift is against Ir metal, from the density at the nucleus by a straight line that is fitted to the measured shifts of 7 sites. So few sites make the known error itself unsure, and five of them are complex ions, which we calculated in salts of our own choice."]}, "run_times": {"this_property": ["r²SCAN single point with electric field gradients (29 atoms, 192 k-points): 3.9 min on 4 vCPUs (Intel Xeon).", "r²SCAN single point with electric field gradients on a coarser k-mesh as a check (29 atoms, 105 k-points): 3.2 min on 4 vCPUs (Intel Xeon).", "r²SCAN single point (29 atoms, 180 k-points): 74 s on 16 vCPUs (AMD EPYC).", "Together these used 48 vCPU-minutes."]}}